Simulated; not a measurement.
{"material": "Si₀.₉₃₇₅Sn₀.₀₆₂₅/Si₀.₇₈₁₂₅Ge₀.₂₁₈₇₅ on Si₀.₇₅Ge₀.₂₅(110)", "family": "junctions of silicon, germanium and tin", "design": {"substrate": "Si0.75Ge0.25", "face": "110", "first": "Si0.9375Sn0.0625", "second": "Si0.78125Ge0.21875"}, "junction": "Si₀.₉₃₇₅Sn₀.₀₆₂₅/Si₀.₇₈₁₂₅Ge₀.₂₁₈₇₅ on Si₀.₇₅Ge₀.₂₅(110)", "substrate": "Si0.75Ge0.25", "face": "110", "method": "VASP. Each layer is strained to the substrate's lattice and relaxed in r²SCAN+rVV10. Its band edges are HSE06's, plus the shift that spin–orbit coupling gives the valence edge in r²SCAN. A superlattice of the two, relaxed in r²SCAN, lines them up. An alloy's conduction edge is the centre of its lowest unfolded valley. Its valence edge comes from the centre of its cell's three top levels, split again by the standard three-band formula, with its parents' calculated splitting under this strain and the cell's own strength of spin–orbit coupling.", "check_against_measurements": {"summary": "Against 19 measured junctions on (001), the barrier for holes missed by 0.10 eV on average, which passed narrowly. Most were measured by only one laboratory each, 17 have pure silicon as one side, and only three differ in tin, by up to 10%. The four barriers for electrons all join silicon to alloys with at most 35% germanium, so those in germanium-rich or tin alloys are unchecked, as are junctions of germanium with its tin alloys, the (110) face and the gaps.", "properties": {"barrier for holes": {"bar": "met", "least_change_taken_as_resolved": "0.2 eV"}, "barrier for electrons": {"bar": "missed, with only four measured junctions against the six needed, though those were 0.05 eV off on average", "least_change_taken_as_resolved": "0.2 eV"}}}, "limits": "The atoms are at rest and the interfaces abrupt. Each layer is taken as coherent and uniform, whether or not it could be grown so. This method's gaps are mostly too small, by up to about 0.3 eV in cubic III–V compounds, 0.5 in cubic II–VI ones and 0.9 in ZnO, so it can close a narrow gap that is really open. Against the centre of the top levels in cells of 256 atoms, in r²SCAN without spin–orbit coupling, an alloy's valence edge was mostly within 0.04 eV, but up to 0.12 too low in alloys of very unlike anions, whose highest, partly localised level lay up to 0.18 above it. The small cell also mixes the valleys, so the conduction edge can lie 0.3 eV above the cell's lowest level, and is then uncertain by about 0.1.", "definition": "A barrier is the step in energy that a carrier meets in passing from the first layer into the second, as the mean of the superlattice's two interfaces. For electrons it is the second layer's conduction edge less the first's, and for holes the first layer's valence edge less the second's.", "barriers_eV": {"HSE06": {"electrons": 0.1, "holes": 0.01}, "HSE06 with spin–orbit coupling": {"electrons": 0.1, "holes": 0.018}}, "alignment_as_calculated": "of type I, with both carriers in the first layer, though its smaller barrier is near enough to zero for the method's error to change the type", "first_layer": {"material": "Si0.9375Sn0.0625", "cell": "one special quasirandom structure of 32 atoms", "unstrained_a_by_Vegards_law_A": 5.5, "mean_strain_in_plane_percent": -0.25, "strain_along_growth_axis_percent": 0.09, "mean_tensile_stress_in_plane_GPa": -0.5, "mean_bond_lengths_A": {"Si–Si": 2.359, "Si–Sn": 2.522}, "band_gap_eV": {"HSE06": 0.971, "HSE06 with spin–orbit coupling": 0.932}, "HSE06_valleys_above_conduction_edge_eV": {"Δ": [0.05, 0.06, 0.0], "X": [0.19, 0.15, 0.09], "L": [0.99, 1.01, 0.97, 0.95], "Γ": [2.02]}, "splitting_of_top_two_valence_bands_from_its_parents_under_this_strain_eV": 0.022, "small_cells_own_highest_level_above_the_valence_edge_eV": 0.026, "structure_before_relaxing": {"cell_A": [[7.758, 0.0, 0.0], [0.0, 10.972, 0.0], [0.0, 0.0, 7.79]], "symbols": ["Si", "Si", "Si", "Si", "Si", "Si", "Si", "Si", "Si", "Si", "Si", "Si", "Si", "Sn", "Si", "Si", "Si", "Si", "Si", "Si", "Si", "Si", "Si", "Si", "Si", "Si", "Si", "Si", "Si", "Si", "Si", "Sn"], "positions_A": [[0.0, 0.0, 0.974], [0.0, 1.372, 2.921], [1.94, 2.743, 2.921], [1.94, 4.114, 0.974], [0.0, 0.0, 4.869], [0.0, 1.372, 6.816], [1.94, 2.743, 6.816], [1.94, 4.114, 4.869], [0.0, 5.486, 0.974], [0.0, 6.858, 2.921], [1.94, 8.229, 2.921], [1.94, 9.6, 0.974], [0.0, 5.486, 4.869], [0.0, 6.858, 6.816], [1.94, 8.229, 6.816], [1.94, 9.6, 4.869], [3.879, 0.0, 0.974], [3.879, 1.372, 2.921], [5.819, 2.743, 2.921], [5.819, 4.114, 0.974], [3.879, 0.0, 4.869], [3.879, 1.372, 6.816], [5.819, 2.743, 6.816], [5.819, 4.114, 4.869], [3.879, 5.486, 0.974], [3.879, 6.858, 2.921], [5.819, 8.229, 2.921], [5.819, 9.6, 0.974], [3.879, 5.486, 4.869], [3.879, 6.858, 6.816], [5.819, 8.229, 6.816], [5.819, 9.6, 4.869]]}, "structure_after_relaxing": {"cell_A": [[7.758, 0.0, 0.0], [0.0, 10.972, 0.0], [0.0, 0.0, 7.785]], "symbols": ["Si", "Si", "Si", "Si", "Si", "Si", "Si", "Si", "Si", "Si", "Si", "Si", "Si", "Sn", "Si", "Si", "Si", "Si", "Si", "Si", "Si", "Si", "Si", "Si", "Si", "Si", "Si", "Si", "Si", "Si", "Si", "Sn"], "positions_A": [[0.003, 0.0, 0.974], [0.02, 1.396, 2.902], [1.959, 2.744, 2.9], [1.956, 4.083, 0.99], [0.116, 0.098, 4.867], [0.02, 1.397, 6.83], [1.939, 2.77, 6.829], [1.957, 4.088, 4.845], [0.015, 5.36, 1.084], [0.022, 6.821, 2.895], [1.945, 8.23, 2.914], [1.959, 9.629, 0.99], [-0.001, 5.39, 4.749], [0.02, 6.832, 6.826], [2.053, 8.337, 6.81], [1.963, 9.636, 4.844], [3.877, 0.028, 0.997], [3.862, 1.399, 2.903], [5.801, 2.718, 2.919], [5.798, 4.083, 0.991], [3.77, 0.128, 4.851], [3.862, 1.401, 6.833], [5.82, 2.744, 6.81], [5.8, 4.087, 4.846], [3.855, 5.461, 0.975], [3.862, 6.827, 2.9], [5.82, 8.124, 2.805], [5.799, 9.623, 1.001], [3.878, 5.489, 4.863], [3.851, 6.833, 6.832], [5.696, 8.23, 6.936], [5.805, 9.621, 4.846]]}}, "second_layer": {"material": "Si0.78125Ge0.21875", "cell": "one special quasirandom structure of 32 atoms", "unstrained_a_by_Vegards_law_A": 5.48, "mean_strain_in_plane_percent": 0.11, "strain_along_growth_axis_percent": -0.23, "mean_tensile_stress_in_plane_GPa": 0.5, "mean_bond_lengths_A": {"Ge–Ge": 2.434, "Si–Ge": 2.391, "Si–Si": 2.358}, "band_gap_eV": {"HSE06": 1.081, "HSE06 with spin–orbit coupling": 1.049}, "HSE06_valleys_above_conduction_edge_eV": {"Δ": [0.0, 0.0, 0.01], "X": [0.1, 0.12, 0.08], "L": [0.77, 0.77, 0.81, 0.82], "Γ": [2.04]}, "splitting_of_top_two_valence_bands_from_its_parents_under_this_strain_eV": 0.009, "small_cells_own_highest_level_above_the_valence_edge_eV": 0.011, "structure_before_relaxing": {"cell_A": [[7.758, 0.0, 0.0], [0.0, 10.972, 0.0], [0.0, 0.0, 7.745]], "symbols": ["Si", "Si", "Si", "Si", "Si", "Si", "Si", "Si", "Si", "Si", "Si", "Si", "Si", "Si", "Si", "Ge", "Si", "Si", "Ge", "Si", "Ge", "Si", "Si", "Si", "Si", "Si", "Ge", "Si", "Ge", "Ge", "Ge", "Si"], "positions_A": [[0.0, 0.0, 0.968], [0.0, 1.372, 2.904], [1.94, 2.743, 2.904], [1.94, 4.114, 0.968], [0.0, 0.0, 4.84], [0.0, 1.372, 6.777], [1.94, 2.743, 6.777], [1.94, 4.114, 4.84], [0.0, 5.486, 0.968], [0.0, 6.858, 2.904], [1.94, 8.229, 2.904], [1.94, 9.6, 0.968], [0.0, 5.486, 4.84], [0.0, 6.858, 6.777], [1.94, 8.229, 6.777], [1.94, 9.6, 4.84], [3.879, 0.0, 0.968], [3.879, 1.372, 2.904], [5.819, 2.743, 2.904], [5.819, 4.114, 0.968], [3.879, 0.0, 4.84], [3.879, 1.372, 6.777], [5.819, 2.743, 6.777], [5.819, 4.114, 4.84], [3.879, 5.486, 0.968], [3.879, 6.858, 2.904], [5.819, 8.229, 2.904], [5.819, 9.6, 0.968], [3.879, 5.486, 4.84], [3.879, 6.858, 6.777], [5.819, 8.229, 6.777], [5.819, 9.6, 4.84]]}, "structure_after_relaxing": {"cell_A": [[7.758, 0.0, 0.0], [0.0, 10.972, 0.0], [0.0, 0.0, 7.732]], "symbols": ["Si", "Si", "Si", "Si", "Si", "Si", "Si", "Si", "Si", "Si", "Si", "Si", "Si", "Si", "Si", "Ge", "Si", "Si", "Ge", "Si", "Ge", "Si", "Si", "Si", "Si", "Si", "Ge", "Si", "Ge", "Ge", "Ge", "Si"], "positions_A": [[0.009, 0.009, 0.967], [0.023, 1.358, 2.892], [1.929, 2.736, 2.893], [1.932, 4.105, 0.97], [-0.013, 0.028, 4.832], [-0.0, 1.378, 6.773], [1.932, 2.741, 6.773], [1.913, 4.08, 4.83], [0.007, 5.474, 0.964], [0.02, 6.828, 2.892], [1.932, 8.205, 2.867], [1.931, 9.606, 0.966], [0.012, 5.478, 4.836], [0.025, 6.834, 6.774], [1.908, 8.227, 6.797], [1.909, 9.578, 4.832], [3.869, 0.005, 0.963], [3.855, 1.382, 2.873], [5.829, 2.742, 2.889], [5.826, 4.136, 0.947], [3.892, 0.024, 4.837], [3.878, 1.403, 6.793], [5.825, 2.749, 6.777], [5.846, 4.111, 4.853], [3.873, 5.455, 0.987], [3.859, 6.853, 2.871], [5.826, 8.228, 2.891], [5.826, 9.653, 0.971], [3.87, 5.459, 4.81], [3.856, 6.861, 6.794], [5.854, 8.252, 6.773], [5.846, 9.628, 4.827]]}}, "superlattice_before_relaxing": {"cell_A": [[7.758, 0.0, 0.0], [0.0, 10.972, 0.0], [0.0, 0.0, 31.034]], "symbols": ["Si", "Si", "Si", "Si", "Si", "Si", "Si", "Si", "Si", "Si", "Si", "Si", "Si", "Sn", "Si", "Si", "Si", "Si", "Si", "Si", "Si", "Si", "Si", "Si", "Si", "Si", "Si", "Si", "Si", "Si", "Si", "Sn", "Si", "Si", "Si", "Si", "Si", "Si", "Si", "Si", "Si", "Si", "Si", "Si", "Si", "Sn", "Si", "Si", "Si", "Si", "Si", "Si", "Si", "Si", "Si", "Si", "Si", "Si", "Si", "Si", "Si", "Si", "Si", "Sn", "Si", "Si", "Si", "Si", "Si", "Si", "Si", "Si", "Si", "Si", "Si", "Si", "Si", "Si", "Si", "Ge", "Si", "Si", "Ge", "Si", "Ge", "Si", "Si", "Si", "Si", "Si", "Ge", "Si", "Ge", "Ge", "Ge", "Si", "Si", "Si", "Si", "Si", "Si", "Si", "Si", "Si", "Si", "Si", "Si", "Si", "Si", "Si", "Si", "Ge", "Si", "Si", "Ge", "Si", "Ge", "Si", "Si", "Si", "Si", "Si", "Ge", "Si", "Ge", "Ge", "Ge", "Si"], "positions_A": [[0.003, 0.0, 0.974], [0.02, 1.396, 2.902], [1.959, 2.744, 2.9], [1.956, 4.083, 0.99], [0.116, 0.098, 4.867], [0.02, 1.397, 6.83], [1.939, 2.77, 6.829], [1.957, 4.088, 4.845], [0.015, 5.36, 1.084], [0.022, 6.821, 2.895], [1.945, 8.23, 2.914], [1.959, 9.629, 0.99], [7.757, 5.39, 4.749], [0.02, 6.832, 6.826], [2.053, 8.337, 6.81], [1.963, 9.636, 4.844], [3.877, 0.028, 0.997], [3.862, 1.399, 2.903], [5.801, 2.718, 2.919], [5.798, 4.083, 0.991], [3.77, 0.128, 4.851], [3.862, 1.401, 6.833], [5.82, 2.744, 6.81], [5.8, 4.087, 4.846], [3.855, 5.461, 0.975], [3.862, 6.827, 2.9], [5.82, 8.124, 2.805], [5.799, 9.623, 1.001], [3.878, 5.489, 4.863], [3.851, 6.833, 6.832], [5.696, 8.23, 6.936], [5.805, 9.621, 4.846], [0.003, 0.0, 8.759], [0.02, 1.396, 10.687], [1.959, 2.744, 10.685], [1.956, 4.083, 8.775], [0.116, 0.098, 12.652], [0.02, 1.397, 14.615], [1.939, 2.77, 14.614], [1.957, 4.088, 12.63], [0.015, 5.36, 8.868], [0.022, 6.821, 10.68], [1.945, 8.23, 10.699], [1.959, 9.629, 8.775], [7.757, 5.39, 12.533], [0.02, 6.832, 14.611], [2.053, 8.337, 14.595], [1.963, 9.636, 12.629], [3.877, 0.028, 8.781], [3.862, 1.399, 10.688], [5.801, 2.718, 10.704], [5.798, 4.083, 8.775], [3.77, 0.128, 12.636], [3.862, 1.401, 14.617], [5.82, 2.744, 14.595], [5.8, 4.087, 12.631], [3.855, 5.461, 8.76], [3.862, 6.827, 10.684], [5.82, 8.124, 10.59], [5.799, 9.623, 8.786], [3.878, 5.489, 12.648], [3.851, 6.833, 14.617], [5.696, 8.23, 14.721], [5.805, 9.621, 12.631], [0.009, 0.009, 16.537], [0.023, 1.358, 18.462], [1.929, 2.736, 18.463], [1.932, 4.105, 16.54], [7.745, 0.028, 20.401], [7.758, 1.378, 22.343], [1.932, 2.741, 22.343], [1.913, 4.08, 20.4], [0.007, 5.474, 16.534], [0.02, 6.828, 18.462], [1.932, 8.205, 18.437], [1.931, 9.606, 16.536], [0.012, 5.478, 20.406], [0.025, 6.834, 22.344], [1.908, 8.227, 22.367], [1.909, 9.578, 20.401], [3.869, 0.005, 16.533], [3.855, 1.382, 18.443], [5.829, 2.742, 18.459], [5.826, 4.136, 16.516], [3.892, 0.024, 20.406], [3.878, 1.403, 22.363], [5.825, 2.749, 22.346], [5.846, 4.111, 20.423], [3.873, 5.455, 16.556], [3.859, 6.853, 18.441], [5.826, 8.228, 18.461], [5.826, 9.653, 16.541], [3.87, 5.459, 20.38], [3.856, 6.861, 22.364], [5.854, 8.252, 22.342], [5.846, 9.628, 20.397], [0.009, 0.009, 24.269], [0.023, 1.358, 26.194], [1.929, 2.736, 26.195], [1.932, 4.105, 24.272], [7.745, 0.028, 28.134], [7.758, 1.378, 30.075], [1.932, 2.741, 30.075], [1.913, 4.08, 28.132], [0.007, 5.474, 24.266], [0.02, 6.828, 26.194], [1.932, 8.205, 26.169], [1.931, 9.606, 24.268], [0.012, 5.478, 28.138], [0.025, 6.834, 30.076], [1.908, 8.227, 30.099], [1.909, 9.578, 28.134], [3.869, 0.005, 24.265], [3.855, 1.382, 26.175], [5.829, 2.742, 26.191], [5.826, 4.136, 24.249], [3.892, 0.024, 28.139], [3.878, 1.403, 30.095], [5.825, 2.749, 30.079], [5.846, 4.111, 28.155], [3.873, 5.455, 24.289], [3.859, 6.853, 26.173], [5.826, 8.228, 26.193], [5.826, 9.653, 24.273], [3.87, 5.459, 28.112], [3.856, 6.861, 30.096], [5.854, 8.252, 30.075], [5.846, 9.628, 28.129]]}, "superlattice_after_relaxing": {"cell_A": [[7.758, 0.0, 0.0], [0.0, 10.972, 0.0], [0.0, 0.0, 31.034]], "symbols": ["Si", "Si", "Si", "Si", "Si", "Si", "Si", "Si", "Si", "Si", "Si", "Si", "Si", "Sn", "Si", "Si", "Si", "Si", "Si", "Si", "Si", "Si", "Si", "Si", "Si", "Si", "Si", "Si", "Si", "Si", "Si", "Sn", "Si", "Si", "Si", "Si", "Si", "Si", "Si", "Si", "Si", "Si", "Si", "Si", "Si", "Sn", "Si", "Si", "Si", "Si", "Si", "Si", "Si", "Si", "Si", "Si", "Si", "Si", "Si", "Si", "Si", "Si", "Si", "Sn", "Si", "Si", "Si", "Si", "Si", "Si", "Si", "Si", "Si", "Si", "Si", "Si", "Si", "Si", "Si", "Ge", "Si", "Si", "Ge", "Si", "Ge", "Si", "Si", "Si", "Si", "Si", "Ge", "Si", "Ge", "Ge", "Ge", "Si", "Si", "Si", "Si", "Si", "Si", "Si", "Si", "Si", "Si", "Si", "Si", "Si", "Si", "Si", "Si", "Ge", "Si", "Si", "Ge", "Si", "Ge", "Si", "Si", "Si", "Si", "Si", "Ge", "Si", "Ge", "Ge", "Ge", "Si"], "positions_A": [[0.004, 0.007, 1.016], [0.028, 1.414, 2.92], [1.951, 2.775, 2.876], [1.933, 4.108, 0.947], [0.12, 0.105, 4.87], [0.02, 1.406, 6.828], [1.939, 2.78, 6.82], [1.962, 4.097, 4.835], [0.013, 5.466, 0.939], [0.027, 6.827, 2.847], [1.945, 8.233, 2.931], [1.93, 9.603, 1.004], [7.757, 5.388, 4.704], [0.02, 6.844, 6.785], [2.057, 8.346, 6.804], [1.971, 9.649, 4.846], [3.878, -0.016, 0.988], [3.857, 1.411, 2.866], [5.812, 2.73, 2.916], [5.83, 4.111, 1.0], [3.768, 0.156, 4.83], [3.863, 1.414, 6.821], [5.823, 2.754, 6.805], [5.798, 4.09, 4.842], [3.87, 5.438, 1.012], [3.859, 6.824, 2.912], [5.82, 8.118, 2.784], [5.83, 9.616, 0.983], [3.881, 5.497, 4.872], [3.854, 6.845, 6.831], [5.695, 8.247, 6.917], [5.8, 9.636, 4.817], [0.004, 0.01, 8.751], [0.019, 1.406, 10.674], [1.957, 2.756, 10.675], [1.955, 4.097, 8.765], [0.116, 0.11, 12.636], [0.024, 1.418, 14.59], [1.937, 2.799, 14.606], [1.955, 4.107, 12.618], [0.015, 5.38, 8.845], [0.02, 6.836, 10.667], [1.945, 8.241, 10.683], [1.959, 9.638, 8.764], [7.754, 5.408, 12.529], [0.026, 6.838, 14.626], [2.057, 8.345, 14.563], [1.963, 9.648, 12.606], [3.876, 0.038, 8.767], [3.863, 1.411, 10.672], [5.803, 2.73, 10.685], [5.8, 4.097, 8.762], [3.77, 0.14, 12.621], [3.852, 1.423, 14.596], [5.819, 2.755, 14.564], [5.8, 4.098, 12.606], [3.857, 5.472, 8.753], [3.863, 6.842, 10.67], [5.82, 8.142, 10.585], [5.8, 9.635, 8.774], [3.88, 5.499, 12.624], [3.843, 6.835, 14.591], [5.69, 8.227, 14.737], [5.805, 9.626, 12.642], [0.006, 0.001, 16.495], [0.015, 1.338, 18.444], [1.935, 2.703, 18.487], [1.955, 4.079, 16.583], [7.741, 0.022, 20.4], [7.758, 1.37, 22.347], [1.933, 2.732, 22.352], [1.906, 4.07, 20.409], [0.01, 5.368, 16.682], [0.016, 6.823, 18.51], [1.93, 8.202, 18.419], [1.958, 9.63, 16.522], [0.012, 5.479, 20.446], [0.026, 6.821, 22.379], [1.905, 8.218, 22.375], [1.902, 9.563, 20.4], [3.865, 0.049, 16.541], [3.857, 1.369, 18.478], [5.816, 2.728, 18.463], [5.797, 4.109, 16.508], [3.893, -0.002, 20.426], [3.877, 1.392, 22.374], [5.823, 2.74, 22.352], [5.85, 4.106, 20.426], [3.857, 5.475, 16.521], [3.861, 6.856, 18.427], [5.825, 8.234, 18.481], [5.792, 9.661, 16.559], [3.866, 5.449, 20.368], [3.852, 6.847, 22.365], [5.855, 8.237, 22.362], [5.85, 9.614, 20.423], [0.009, 0.001, 24.277], [0.026, 1.348, 26.207], [1.931, 2.725, 26.205], [1.933, 4.091, 24.283], [7.746, 0.018, 28.149], [7.753, 1.356, 30.102], [1.933, 2.712, 30.084], [1.914, 4.06, 28.146], [0.008, 5.458, 24.288], [0.023, 6.814, 26.205], [1.932, 8.195, 26.184], [1.932, 9.597, 24.279], [0.016, 5.463, 28.141], [0.023, 6.825, 30.064], [1.907, 8.219, 30.13], [1.911, 9.566, 28.156], [3.869, -0.003, 24.278], [3.854, 1.372, 26.189], [5.828, 2.731, 26.21], [5.825, 4.122, 24.262], [3.895, 0.015, 28.152], [3.887, 1.383, 30.117], [5.827, 2.739, 30.111], [5.847, 4.099, 28.18], [3.872, 5.443, 24.297], [3.857, 6.839, 26.187], [5.827, 8.213, 26.198], [5.825, 9.643, 24.284], [3.868, 5.449, 28.136], [3.863, 6.858, 30.125], [5.861, 8.253, 30.063], [5.847, 9.621, 28.123]]}, "run_times": ["r²SCAN+rVV10 relaxation of a strained layer in VASP, 2 runs (32 atoms): 725 to 1,050 s each on 16 vCPUs (AMD EPYC).", "r²SCAN and HSE06 levels of a strained layer in VASP, 2 runs (32 atoms): 603 to 790 s each on 16 vCPUs (AMD EPYC, Intel Xeon).", "r²SCAN levels of a strained layer, without and with spin–orbit coupling, in VASP, 2 runs (32 atoms): 298 to 326 s each on 16 vCPUs (AMD EPYC, Intel Xeon).", "r²SCAN relaxation of the superlattice in VASP (128 atoms): 949 s on 60 vCPUs (AMD EPYC)."]}